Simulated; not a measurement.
{"formula": "MoB2O6", "space_group": "Ibam", "property": "electric field gradients and quadrupole couplings", "method": {"name": "r²SCAN", "program": "dft", "known_error": "In our tests on 74 crystals, 83 quadrupole couplings of various elements lay typically 10% from the measured ones, and within 25% four times in five, though small ones can be far off."}, "notes": ["The gradients are for atoms at rest. Vzz is the tensor's principal value of largest size. A coupling is the size of eQVzz/h, for the isotope's tabulated quadrupole moment Q (Stone, IAEA, INDC(NDS)-0833, 2021). A site's number counts its element's sites in the structure's order.", "The remaining notes are on the crystal's structure and ground state.", "The gap in r²SCAN is typically 20 to 30% too narrow, by our tests."], "structure": {"cell": {"a": 4.384, "b": 10.228, "c": 8.941}, "sites": [["Mo", "4a", 0, 0, 0.25], ["B", "8j", 0.1539, 0.1872, 0], ["O", "8j", 0.1673, 0.7994, 0], ["O", "16k", 0.2355, 0.0983, 0.1349]], "relaxed_in": "r²SCAN", "starting_structure": "a calculated one from the Alexandria database"}, "values": {"sites": {"Mo": {"Vzz_1e21_V_per_m2": 6.66, "asymmetry": 0.05, "isotope": "95Mo", "quadrupole_coupling_size_MHz": 3.54, "highest_NQR_line_MHz": 1.06}, "B": {"Vzz_1e21_V_per_m2": -1.36, "asymmetry": 0.51, "Vzz_axis": "at 33° to its shortest bond (to O)", "isotope": "11B", "quadrupole_coupling_size_MHz": 1.34, "highest_NQR_line_MHz": 0.698}, "O1": {"Vzz_1e21_V_per_m2": 10.5, "asymmetry": 0.31, "isotope": "17O", "quadrupole_coupling_size_MHz": 6.48, "highest_NQR_line_MHz": 1.91}, "O2": {"Vzz_1e21_V_per_m2": 5.84, "asymmetry": 0.32, "isotope": "17O", "quadrupole_coupling_size_MHz": 3.61, "highest_NQR_line_MHz": 1.06}}}, "ground_state": {"method": "r²SCAN", "program": "dft", "energy_above_hull_meV_per_atom": 95, "magnetic_order": "none"}, "notes_on_the_results": {"notes": ["By Löwdin's projections, B's p orbital along the axis of Vzz holds 0.61 electrons, and the two across it 0.56 each on average. These counts move charge from anions to cations, so they compare only between sites with like neighbours, and to about 0.03 electron. In our tests an imbalance of under 0.2 electron followed the gradient poorly."]}, "run_times": {"this_property": ["r²SCAN single point with electric field gradients (18 atoms, 288 k-points): 6 s on 16 vCPUs (Intel Xeon).", "r²SCAN single point (18 atoms, 288 k-points): 7 s on 16 vCPUs (Intel Xeon).", "Together these used 3.5 vCPU-minutes."]}}